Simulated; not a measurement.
{"material": "AuGa with Cu on 2 of 12 Au sites and Sb on 2 of 12 Ga sites", "family": "alloyed compounds of solder joints and wire bonds", "design": {"compound": "AuGa", "pad_additive": "Cu", "pad_percent": 20, "solder_additive": "Sb", "solder_percent": 20}, "formula": "Au5CuGa5Sb", "started_from": "a measured structure of the plain compound (Wyckoff, Crystal Structures, volume 1, 1963; Crystallography Open Database 9008926)", "space_group_of_that_start": "Pnma", "method": "r²SCAN, at 0 K, with the cell and atoms relaxed and without spin–orbit coupling", "check_against_measurements": {"summary": "For plain compounds the change of volume passed its check against diffraction, where differences between two missed by 1.6 percentage points (root mean square, 106 crystals), or 2.1 for those of Fe and Co (19). So did an additive's effect on it in alloys without Fe or Co, missing by 0.8 in 10 series. The heat was compared with calorimetry on 52 crystals, and on 11 additions, whose effects it missed by 3.7 kJ for each mole of atoms, against a bar of 2.5, and the energy above rivals is unchecked.", "properties": {"change of volume": {"bar": "missed, with an error in an additive's effect of 1.01 percentage points in alloys with Fe or Co, the only ones that missed, against a bar of 1 and 1.7 for predicting no change", "least_change_taken_as_resolved": "2.2 percentage points"}, "heat of reaction": {"bar": "missed, with an error in a change of 11 kJ for each mole of atoms, against a bar of 8 and 27 for predicting no change", "least_change_taken_as_resolved": "11.1 kJ/mol of atoms"}}}, "warnings": "The compound is in the lowest of the ordered structures that were tried, which isn't always the one that is known, and it may form only when hot or under pressure. Most measured compounds of Cu, Ni, Fe and Co give out more heat than is calculated, so a positive heat needn't mean that one doesn't form. The rivals are the elements and a list of binary compounds, calculated in the same way, with no solid solutions or ternary compounds. Phonons aren't tested.", "volume_change_on_forming_from_the_solid_elements_percent": 0.36, "heat_of_formation_kJ_per_mole_of_atoms": -13.08, "energy_above_its_rivals_kJ_per_mole_of_atoms": 5.66, "rivals_lowest_mixture_by_shares_of_the_atoms": {"AuGa": 0.667, "CuAu": 0.167, "GaSb": 0.167}, "largest_move_of_an_atom_on_relaxing_angstrom": 0.57, "largest_strain_of_the_cells_shape_percent": 14.9, "passes_the_test_of_stability": false, "test_of_stability": "On relaxing, no atom moves by over 0.6 Å and the cell's shape strains by at most 12%. The crystal also lies at most 5 kJ for each mole of atoms above its rivals, or, if the compound without additives already lies above its own rivals, at most 5 kJ more than that.", "volume_cubic_angstrom_per_atom": 18.958, "density_g_per_cm3": 11.085, "structure_before_relaxing": {"cell_angstrom": [[7.2821, 0.0, 0.0], [-1.6718, 7.2074, 0.0], [-2.2668, -3.904, 8.317]], "symbols": ["Au", "Au", "Au", "Au", "Ga", "Ga", "Ga", "Ga", "Au", "Au", "Cu", "Au", "Ga", "Ga", "Ga", "Ga", "Au", "Cu", "Au", "Au", "Sb", "Ga", "Sb", "Ga"], "fractional_positions": [[0.84867, 0.816, 0.85867], [0.818, 0.184, 0.808], [0.19533, 0.316, 0.68533], [0.47133, 0.684, 0.98133], [0.59, 0.41, 0.785], [0.07667, 0.59, 0.88167], [0.51667, 0.91, 0.82167], [0.15, 0.09, 0.845], [0.51533, 0.816, 0.52533], [0.48467, 0.184, 0.47467], [0.862, 0.316, 0.352], [0.138, 0.684, 0.648], [0.25667, 0.41, 0.45167], [0.74333, 0.59, 0.54833], [0.18333, 0.91, 0.48833], [0.81667, 0.09, 0.51167], [0.182, 0.816, 0.192], [0.15133, 0.184, 0.14133], [0.52867, 0.316, 0.01867], [0.80467, 0.684, 0.31467], [0.92333, 0.41, 0.11833], [0.41, 0.59, 0.215], [0.85, 0.91, 0.155], [0.48333, 0.09, 0.17833]]}, "structure_after_relaxing": {"cell_angstrom": [[6.7332, -0.3641, 0.7581], [-1.9131, 7.7864, -0.2211], [-1.053, -4.108, 8.6801]], "symbols": ["Au", "Au", "Au", "Au", "Ga", "Ga", "Ga", "Ga", "Au", "Au", "Cu", "Au", "Ga", "Ga", "Ga", "Ga", "Au", "Cu", "Au", "Au", "Sb", "Ga", "Sb", "Ga"], "fractional_positions": [[0.82355, 0.74181, 0.82163], [0.82349, 0.2438, 0.82702], [0.17075, 0.25178, 0.66558], [0.48438, 0.73623, 0.98442], [0.55429, 0.41024, 0.79949], [0.10008, 0.57685, 0.85727], [0.55173, 0.91872, 0.80196], [0.09943, 0.08124, 0.86291], [0.49314, 0.73907, 0.49509], [0.50793, 0.24782, 0.48694], [0.84752, 0.2596, 0.34735], [0.16654, 0.74939, 0.66672], [0.21659, 0.41028, 0.46855], [0.77943, 0.5726, 0.52032], [0.23439, 0.9273, 0.48186], [0.77574, 0.0883, 0.52624], [0.18802, 0.76496, 0.17947], [0.18051, 0.25956, 0.18103], [0.47348, 0.24314, -0.00281], [0.84192, 0.76477, 0.35058], [0.89754, 0.41226, 0.15015], [0.43891, 0.57438, 0.19162], [0.89609, 0.93895, 0.14705], [0.45454, 0.08687, 0.18947]]}, "additives_sites": "One ordered arrangement, the lowest that the learned potential PET-MAD found on relaxing candidates. It also gave the starting volume.", "run_times": ["search of arrangements with the learned potential PET-MAD (24 atoms): 141 s on 16 vCPUs (AMD EPYC).", "r²SCAN relaxation of the cell (24 atoms): 4,355 s on 16 vCPUs (Intel Xeon).", "r²SCAN relaxation of the cell (24 atoms): 1,482 s on 60 vCPUs (Intel Xeon).", "r²SCAN bands in the DFT code (24 atoms): 114 s on 60 vCPUs (Intel Xeon)."]}